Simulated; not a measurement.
{"material": "amorphous W₅₇B₃₁Mo₁₂", "nominal_atomic_percent": {"B": 31.0, "Mo": 12.0, "W": 57.0}, "how_its_cells_were_made": "The learned potential PET-MAD-S 1.6 cooled 6 melts of about 100 atoms (starting temperature 4500 K) at 120 K/ps, with its pressure corrected to DFT's, to 45% of their starting temperature, and then to 300 K in a few ps. VASP, in r²SCAN at one k-point, without spin, then relaxed each glass's atoms and volume at 0 K. So fast a quench leaves more disorder than a real glass has, and the composition may really crystallise or unmix.", "cell": "Number 6 of 6. One cell's values scatter about the glass's.", "atoms_in_the_cell": {"B": 32, "Mo": 12, "W": 58}, "structure": {"method": "A learned potential's quench, relaxed in r²SCAN by VASP.", "cubic_cell_side_angstrom": 10.986, "positions_angstrom": {"B": [[6.05, 5.28, 1.0], [8.42, 7.98, 2.11], [8.44, 1.93, 2.67], [3.1, 5.54, 10.35], [10.52, 5.79, 0.97], [3.24, 6.15, 3.98], [8.04, 10.98, 7.62], [6.69, 8.14, 10.35], [8.51, 2.46, 9.2], [8.39, 7.85, 6.42], [4.67, 2.52, 1.68], [4.4, 0.1, 8.98], [2.9, 1.71, 4.06], [0.37, 0.01, 8.67], [8.87, 0.52, 3.86], [5.68, 10.38, 4.71], [1.4, 9.51, 5.2], [0.01, 6.39, 10.08], [10.62, 3.81, 6.17], [8.51, 0.21, 2.13], [0.14, 2.57, 0.62], [2.71, 5.54, 7.28], [3.42, 6.67, 2.27], [5.85, 7.35, 8.88], [0.38, 7.71, 7.72], [7.76, 4.98, 3.91], [6.49, 4.07, 8.1], [1.8, 2.45, 10.58], [3.65, 0.04, 7.31], [1.08, 2.9, 7.06], [10.63, 4.61, 4.08], [2.56, 0.01, 1.2]], "Mo": [[6.37, 7.58, 1.42], [6.0, 8.3, 5.92], [5.4, 9.96, 10.94], [3.85, 1.45, 10.84], [6.5, 1.07, 1.35], [3.99, 4.54, 1.08], [4.3, 8.78, 8.11], [9.06, 2.88, 4.68], [7.12, 5.89, 9.96], [4.69, 8.03, 3.82], [2.59, 7.56, 6.06], [1.14, 4.53, 0.06]], "W": [[10.64, 10.95, 5.11], [7.79, 7.32, 4.18], [3.8, 3.77, 3.77], [0.38, 5.24, 7.88], [1.58, 5.11, 2.67], [6.69, 0.81, 9.53], [0.07, 8.85, 9.84], [1.61, 9.58, 7.48], [0.7, 0.52, 10.91], [8.06, 10.05, 5.51], [7.42, 8.89, 8.42], [6.43, 4.06, 5.48], [6.84, 1.29, 4.3], [7.33, 2.03, 7.02], [10.38, 6.72, 3.01], [4.95, 2.41, 8.23], [3.62, 9.86, 5.37], [6.93, 6.2, 7.18], [9.67, 9.41, 3.16], [4.42, 7.25, 10.59], [4.6, 1.46, 5.5], [9.2, 7.45, 0.07], [4.66, 5.31, 8.52], [6.65, 3.44, 2.53], [3.23, 3.5, 6.43], [5.56, 5.7, 3.23], [10.01, 3.78, 2.14], [2.75, 9.66, 10.16], [8.12, 9.86, 0.4], [6.4, 3.4, 10.69], [8.14, 5.62, 1.71], [1.76, 7.94, 3.51], [8.9, 1.85, 0.38], [4.4, 0.45, 2.79], [0.7, 9.43, 1.44], [3.57, 9.01, 1.68], [10.91, 2.65, 9.24], [9.87, 9.54, 7.51], [10.15, 1.57, 7.01], [6.79, 9.69, 2.85], [10.58, 1.09, 2.49], [9.41, 4.47, 10.33], [4.51, 5.85, 5.83], [2.31, 1.23, 8.61], [5.85, 10.77, 7.1], [1.8, 10.83, 3.39], [2.5, 3.85, 8.94], [1.94, 0.87, 6.01], [1.74, 7.08, 0.66], [2.11, 7.0, 8.97], [8.72, 4.09, 7.66], [9.31, 0.22, 9.4], [2.2, 2.32, 1.87], [10.6, 8.03, 5.52], [9.37, 6.87, 8.34], [9.28, 5.64, 5.57], [0.93, 2.73, 4.4], [1.36, 5.32, 5.32]]}}, "density": {"method": "The volume that VASP's r²SCAN gave after the learned potential's quench.", "known_error": "Against 31 measured amorphous metals it was 3% high on average, and its root-mean-square error in a change was 9%.", "g_per_cm3": 15.2}, "resistivity": {"method": "Calculated by the Kubo–Greenwood formula, in r²SCAN without spin, by our plane-wave PAW DFT code, at 500 eV on a shifted 3×3×3 mesh. The formula's delta function is broadened to a half-width of 0.1 eV at 1/e of its height. The conductivity is averaged over the axes. The structure is VASP's relaxed one, with no thermal motion, so the temperature enters only by the Fermi function. Spin–orbit coupling, localisation beyond the cell, and a real sample's impurities, voids and surfaces are left out.", "known_error": "It narrowly missed our bar on 93 measured amorphous metals with under 40% of Mn, Fe and Co. It was about 10% low on average, and the root-mean-square error of the logarithm was 26% (32% among films), against 53% for one constant. By a split made afterwards, the 71 that are based on transition metals give 21% against 28%, with 83% of clearly different pairs in the right order, where our bar is 85%. All ten that measure over 300 µΩ cm came out at 0.4 to 0.7 of that. Only one of the 93 held nitrogen, and none was a boride or phosphide of an early transition metal.", "cautions": ["Some of these results are doubtful; see the notes after them."], "at_300_k_microohm_cm": 163.0, "at_other_broadenings_microohm_cm": {"0.05 eV": 181.0, "0.2 eV": 150.0, "0.4 eV": 145.0}, "notes_on_the_results": {"cautions": ["In this cell, the program found no broadening at which the conductivity is level at 300 K.", "Among the checked alloys that were calculated at 100 to 200 µΩ cm, one constant did as well as this method (22%), so a small difference from another such alloy may not be real."]}}, "density_of_states": {"method": "Our sums over the same levels, in r²SCAN without spin, by our plane-wave PAW DFT code, each broadened by exp(−x²/s²) with s = 0.15 eV, and counting both spins.", "known_error": "It wasn't checked against measurements. A measured Sommerfeld coefficient is larger than the bare one, by the electrons' coupling to vibrations and spins.", "at_the_fermi_level_per_ev_and_atom": 0.43}, "run_times": ["r²SCAN ground state and Kubo–Greenwood sums in our DFT code (102 atoms): 170 s on 16 vCPUs (AMD EPYC)."]}